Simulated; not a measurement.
{"stack_from_the_bottom_up": "W(110) | about 10 Å of melt-quenched Ti2ON | W(110)", "subject": "The electrical resistance and the adhesion of a thin melt-quenched film between two conductors, as at the floor of a via in a chip's wiring.", "series": ["Conductors on both sides of about 10 Å of melt-quenched Ti2ON (what changes is the conductor)", "Liners between two crystals of W(110) (what changes is the liner, which is one sheet, a film of about 1 nm, or a few such films)"], "method": {"structure": "Plane-wave PAW r²SCAN in our DFT code, at 0 K, with a smooth cutoff centred on 540 eV and no spin–orbit coupling. The slab has 196 atoms and 85 Å², with vacuum beyond it and a dipole correction. Its crystals share one plane lattice, at which each bulk was relaxed along the normal. Each lead's outer planes keep that bulk's spacing, and the upper ones move as one block. The rest was relaxed with 10 k-points in the plane and 0.2 eV of Gaussian smearing, without spin.", "search": "The film's atoms were placed at random and heated to 4250 K between frozen leads, at a chosen density, on the learned potential PET-MAD-XS. It was cooled at once or within up to 7 ps (with every mass set to 40 u), and then briefly warmed to 700 K with the leads and its thickness free. Of 45 such quenches, PET-MAD picked the lowest that kept both leads whole and were nowhere much ordered, or else the least ordered. r²SCAN relaxed 3, which can order one further, and its lowest is given. So they're small samples of a very fast quench, chosen against order, and neither the film's lowest form nor a deposited film.", "resistance": "Landauer transmission at zero bias between two semi-infinite perfect crystals, from plane-wave PAW DFT in our DFT code, in r²SCAN, PBEsol and LDA, all on one structure. The junction's potential comes from a slab of 316 atoms, with about 15 Å or more of each crystal, k-points that span 38 Å or more, a Gaussian smearing of 0.1 eV and no search for lower electronic states. Each crystal's potential comes from a bulk run of its own. The plane waves fade out smoothly around 540 eV in r²SCAN, 510 eV in PBEsol and 540 eV in LDA. The conductance per area, G, is averaged over the electrons' energies at 300 K, with the atoms at rest, and is summed over 62 inequivalent k-points in r²SCAN, on a fixed mesh of 12×10. With G₁ and G₂ the perfect crystals' ballistic conductances, the specific resistance is 1/G − (1/G₁ + 1/G₂)/2, a formula that takes the arriving electrons' directions to be randomised. G is both spins' sum, as if they mixed freely in the crystals. 1 fΩ m² is 10⁻¹⁵ Ω m².", "adhesion": "The stack is parted at the weakest rigid cut that was found, which may run through the film, along one of its faces or just inside a lead. The rigid work of separation leaves each half's atoms as they were. The potentials ranked 76 partings, and r²SCAN their best 2. The relaxed work is the same cut's, and is lowered by any energy that the quenched film frees by rearranging, so that cut or another may relax to much less. The whole film is also parted rigidly from each lead, which strips off any of its light atoms that have bonded to that lead, and can leave one with no neighbour. Each half keeps the stack's plane lattice, and for the relaxed work was shaken and relaxed by r²SCAN, with no search for reconstructions. The energies are single points with 20 k-points and 0.15 eV of smearing, extrapolated to none, each with a search for lower electronic states, which tries other magnetic orders in r²SCAN only. PBEsol and RPBE use r²SCAN's structures, scaled evenly to their own mean volume of the two leads."}, "checks_and_errors": {"resistance": "This method missed its lab check. On sharp joins of 27 pairs of elemental metals, the main method differed from the resistances measured in cold, mostly sputtered multilayers by a factor of 1.8 on average, with 16 too high, and several off by over threefold. A magnet counted by a quarter of the sum of its two spins' resistances. Without the 4 pairs that mix most in those samples the mean factor was 1.6. Where two pairs' measurements differ by over 75%, it ordered them rightly 83% of the time. Through a layer of h-BN it was many orders of magnitude under the one measurement, whose transferred sheet may not have been in clean contact. We found no usable measurement for a conducting liner, a residue or a compound's join. As a second code, SIESTA with TBtrans repeated 88 of our smaller junctions in PBEsol, on the same structures and by the same formula. Of those, 53 had a liner or residue, and 81 were drawn at random. It gave no result on 2 more. It hadn't finished 2 more. Our DFT code's whole resistance differed from SIESTA's by a median 1.9%, and by at most 17%.", "adhesion": "Works of adhesion missed our lab check, on 12 similar pairs, nearly all with Cu. Clean cells at 0 K differed from the measurements, most of which were made hot, by 99% of their size on average (10 too high).", "our_tests_of_these_stacks": "In 12 stacks without a quenched film, longer leads with refined k-points moved the resistance by under 4%, but by 9% through graphene, and in eight denser k-points moved the work by under 1%. The other samples show how much the arrangement matters. No wider repeat or slower quench was tried.", "limits": "Each sample is one small periodic patch, whose atoms are at rest. Semilocal functionals can make an oxide or a nitride conduct too well."}, "layers_in_r²SCAN": {"lower W": {"crystal": "bcc", "surface_cells": 12, "principal_strains_in_the_plane_percent": [0.0, 0.0], "strain_along_the_normal_percent": 0.0}, "Ti2ON": {"atoms": {"Ti": 38, "O": 19, "N": 19}, "atoms_per_nm2": 89.2, "range_of_their_heights_A": 9.96}, "upper W": {"crystal": "bcc", "surface_cells": 12, "principal_strains_in_the_plane_percent": [0.0, 0.0], "strain_along_the_normal_percent": 0.0, "least_angle_between_its_closest_rows_and_those_of_the_crystal_below_deg": 0}}, "resistance": {"by_method": {"r²SCAN": {"specific_resistance_fOhm_m2": 6.31, "conductance_per_fOhm_m2": 0.1324, "perfect_crystal's_ballistic_conductance_per_fOhm_m2": 0.801, "percent_of_channels_reflected": 83.5, "specific_resistance_by_spin_fOhm_m2": {"up": 12.3, "down": 13.0}, "change_in_the_resistance_on_every_other_k_point_percent": -0.9}, "PBEsol": {"specific_resistance_fOhm_m2": 5.09, "conductance_per_fOhm_m2": 0.161, "perfect_crystal's_ballistic_conductance_per_fOhm_m2": 0.889, "percent_of_channels_reflected": 81.9, "specific_resistance_by_spin_fOhm_m2": {"up": 10.2, "down": 10.2}, "change_in_the_resistance_on_every_other_k_point_percent": -1.0}, "LDA": {"specific_resistance_fOhm_m2": 4.96, "conductance_per_fOhm_m2": 0.1655, "perfect_crystal's_ballistic_conductance_per_fOhm_m2": 0.927, "percent_of_channels_reflected": 82.1, "specific_resistance_by_spin_fOhm_m2": {"up": 9.94, "down": 9.94}, "change_in_the_resistance_on_every_other_k_point_percent": -0.4}}, "range_across_methods_as_percent_of_their_mean": 24.7, "what_it_adds_to_a_via_of_10_by_10_nm_in_r²SCAN_ohm": 63.1, "spin": "r²SCAN's resistance is with spin, and with moments of up to 0.2 μB at or near the film. Without spin the same structure has 5.68 fΩ m² (10% less). PBEsol and LDA lost those moments, which may be an artefact of r²SCAN, so the value without spin is the one to compare across methods.", "r²SCAN_without_spin": {"specific_resistance_fOhm_m2": 5.68, "conductance_per_fOhm_m2": 0.1442, "perfect_crystal's_ballistic_conductance_per_fOhm_m2": 0.801, "percent_of_channels_reflected": 82.0, "change_in_the_resistance_on_every_other_k_point_percent": -1.3}}, "adhesion": {"the weakest cut": {"rigid_work_of_separation_J_m2": {"r²SCAN": 4.02, "PBEsol": 4.06, "RPBE": 3.03}, "relaxed_work_of_separation_J_m2": {"r²SCAN": 1.8, "PBEsol": 1.86, "RPBE": 1.06}, "where": "The cut leaves 10 Ti + 6 N + 5 O of the film below it and 28 Ti + 14 O + 13 N above.", "work_functions_of_the_relaxed_faces_in_r²SCAN_eV": {"lower half": 4.0, "upper half": 4.15}}, "lower W | Ti2ON": {"rigid_work_of_parting_the_whole_film_from_that_lead_J_m2": {"r²SCAN": 5.84, "PBEsol": 6.1, "RPBE": 4.97}}, "Ti2ON | upper W": {"rigid_work_of_parting_the_whole_film_from_that_lead_J_m2": {"r²SCAN": 5.38, "PBEsol": 5.63, "RPBE": 4.66}}}, "other_samples": [{"r²SCAN_energy_over_the_given_form_J_m2": 0.01, "r²SCAN_specific_resistance_fOhm_m2": 5.93, "r²SCAN_rigid_work_of_separation_J_m2": 4.17, "r²SCAN_relaxed_work_of_separation_J_m2": 2.17, "notes": ["The film is disordered, apart from any layering.", "The cut leaves 25 Ti + 15 O + 11 N of the film below it and 13 Ti + 8 N + 4 O above.", "As the halves relaxed, 23 of the film's 76 atoms moved by over 0.5 Å, and the furthest went 1.4 Å."]}, {"r²SCAN_energy_over_the_given_form_J_m2": 0.264, "r²SCAN_specific_resistance_fOhm_m2": 6.27, "r²SCAN_rigid_work_of_separation_J_m2": 3.56, "r²SCAN_relaxed_work_of_separation_J_m2": 2.14, "notes": ["The film is disordered, apart from any layering.", "The cut leaves 10 Ti + 7 O + 4 N of the film below it and 28 Ti + 15 N + 12 O above.", "As the halves relaxed, 8 of the film's 76 atoms moved by over 0.5 Å, and the furthest went 1.3 Å."]}], "with_copper_for_comparison": {"Cu(111) | about 10 Å of melt-quenched Ti2ON | Cu(111)": {"specific_resistance_fOhm_m2": {"r²SCAN": 4.04, "PBEsol": 3.4, "LDA": 3.38}, "rigid_work_of_separation_J_m2": {"r²SCAN": 2.69, "PBEsol": 2.88, "RPBE": 2.09}, "notes": ["The cut parts the whole film cleanly from the lower lead.", "r²SCAN's resistance is with spin, and with moments of up to 0.7 μB at or near the film. Without spin the same structure has 3.58 fΩ m² (11% less). PBEsol and LDA lost those moments, which may be an artefact of r²SCAN, so the value without spin is the one to compare across methods."]}}, "bonds_and_charges_in_r²SCAN": {"Ti2ON": {"its_atoms": {"N": {"atoms": 19, "mean_hirshfeld_moment_muB": 0.0}, "O": {"atoms": 19, "mean_hirshfeld_moment_muB": 0.0}, "Ti": {"atoms": 38, "mean_hirshfeld_moment_muB": 0.03}}, "their_neighbours": {"N-N": {"shortest_A": 2.41}, "N-O": {"shortest_A": 2.45}, "N-Ti": {"shortest_A": 1.88, "within_2.59_A": {"for_each_atom": 4.2, "mean_A": 2.07}}, "N-W": {"shortest_A": 1.97, "within_2.59_A": {"for_each_atom": 0.8, "mean_A": 2.13}}, "O-N": {"shortest_A": 2.45}, "O-O": {"shortest_A": 2.35}, "O-Ti": {"shortest_A": 1.86, "within_2.53_A": {"for_each_atom": 4.0, "mean_A": 2.05}}, "O-W": {"shortest_A": 2.06, "within_2.53_A": {"for_each_atom": 0.2, "mean_A": 2.07}}, "Ti-N": {"shortest_A": 1.88, "within_2.59_A": {"for_each_atom": 2.1, "mean_A": 2.07}}, "Ti-O": {"shortest_A": 1.86, "within_2.53_A": {"for_each_atom": 2.0, "mean_A": 2.05}}, "Ti-Ti": {"shortest_A": 2.58, "within_3.48_A": {"for_each_atom": 7.5, "mean_A": 3.03}}, "Ti-W": {"shortest_A": 2.66, "within_3.48_A": {"for_each_atom": 1.9, "mean_A": 3.02}}}, "the_leads'_atoms_that_it_touches_beyond_that_range": {"W": {"atoms": 24, "mean_hirshfeld_moment_muB": 0.0}}}, "the leads' deeper relaxed planes": {"lower W": {"W": {"atoms": 24, "mean_hirshfeld_moment_muB": 0.0}}, "upper W": {"W": {"atoms": 24, "mean_hirshfeld_moment_muB": 0.0}}}}, "notes": ["The film is disordered, apart from any layering: in its most ordered slice of 16 heavy atoms, the strongest Bragg peak off the normal has 0.85 of a lattice's amplitude, against 0.71 for random places.", "Of its 19 O atoms, the lower lead bonds to 2 and the upper to 1.", "Of its 19 N atoms, the lower lead bonds to 4 and the upper to 3. So its formula is only what was put in, and its own metal has less N to itself than in bulk Ti2ON.", "As the halves relaxed, 12 of the film's 76 atoms moved by over 0.5 Å, and the furthest went 1.7 Å.", "In PBEsol and LDA: some or all of the moments that the run started with faded.", "The largest moment between the leads is 0.2 μB in r²SCAN, 0.0 μB in PBEsol and 0.0 μB in LDA.", "r²SCAN found moments of up to 0.2 μB in the stack, 0.4 μB in the lower half, 0.8 μB in the upper half, 0.7 μB in the rigid lower half and 1.2 μB in the rigid upper half, counting the slab's far faces.", "PBEsol found moments of up to 0.5 μB in the upper half and 0.9 μB in the rigid upper half, counting the slab's far faces.", "RPBE found moments of up to 0.7 μB in the upper half and 1.1 μB in the rigid upper half, counting the slab's far faces."], "structure": {"about": "The relaxed slab. Its first 24 atoms and its next 24 are perfect crystal, which the lower and the upper lead continue.", "cell_A": [[8.9632, 0.0, 0.0], [-4.4816, 9.507, 0.0], [0.0, 0.0, 44.0]], "atoms_A": [["W", 4.482, 3.169, 8.741], ["W", 6.722, 1.584, 8.741], ["W", 0.0, 0.0, 8.741], ["W", -2.241, 7.922, 8.741], ["W", 0.0, 6.338, 8.741], ["W", 2.241, 4.753, 8.741], ["W", 2.241, 1.584, 8.741], ["W", 4.482, 0.0, 8.741], ["W", 2.241, 7.922, 8.741], ["W", 4.482, 6.338, 8.741], ["W", -2.241, 4.753, 8.741], ["W", 0.0, 3.169, 8.741], ["W", 4.482, 1.584, 6.5], ["W", 6.722, 0.0, 6.5], ["W", 4.482, 7.922, 6.5], ["W", -2.241, 6.338, 6.5], ["W", 0.0, 4.753, 6.5], ["W", 2.241, 3.169, 6.5], ["W", 2.241, 0.0, 6.5], ["W", 0.0, 7.922, 6.5], ["W", 2.241, 6.338, 6.5], ["W", 4.482, 4.753, 6.5], ["W", 6.722, 3.169, 6.5], ["W", 0.0, 1.584, 6.5], ["W", 8.203, 0.808, 34.65], ["W", -3.001, 8.73, 34.65], ["W", -0.76, 7.146, 34.65], ["W", 1.481, 5.561, 34.65], ["W", 3.721, 3.977, 34.65], ["W", 5.962, 2.392, 34.65], ["W", 1.481, 8.73, 34.65], ["W", 3.721, 7.146, 34.65], ["W", 5.962, 5.561, 34.65], ["W", -0.76, 3.977, 34.65], ["W", 1.481, 2.392, 34.65], ["W", 3.721, 0.808, 34.65], ["W", -0.76, 2.392, 36.891], ["W", 1.481, 0.808, 36.891], ["W", -0.76, 8.73, 36.891], ["W", 1.481, 7.146, 36.891], ["W", 3.721, 5.561, 36.891], ["W", 5.962, 3.977, 36.891], ["W", 5.962, 0.808, 36.891], ["W", 3.721, 8.73, 36.891], ["W", -3.001, 7.146, 36.891], ["W", -0.76, 5.561, 36.891], ["W", 1.481, 3.977, 36.891], ["W", 3.721, 2.392, 36.891], ["W", 4.542, 7.964, 15.456], ["W", -2.244, 6.346, 15.488], ["W", -0.1, 4.746, 15.396], ["W", 2.174, 3.151, 15.443], ["W", 4.439, 1.633, 15.452], ["W", 6.762, 0.093, 15.492], ["W", 2.365, 6.367, 15.433], ["W", 4.572, 4.659, 15.487], ["W", 6.791, 3.125, 15.588], ["W", -0.01, 1.587, 15.393], ["W", 2.293, 0.093, 15.505], ["W", 0.062, 7.948, 15.443], ["W", 4.501, 6.341, 13.223], ["W", -2.248, 4.759, 13.224], ["W", -0.014, 3.171, 13.214], ["W", 2.239, 1.571, 13.192], ["W", 4.494, -0.003, 13.217], ["W", 2.266, 7.912, 13.221], ["W", 2.254, 4.75, 13.232], ["W", 4.496, 3.172, 13.236], ["W", 6.717, 1.585, 13.227], ["W", 0.011, -0.003, 13.214], ["W", -2.221, 7.92, 13.227], ["W", 0.016, 6.349, 13.227], ["W", 4.481, 4.76, 10.988], ["W", 6.721, 3.176, 10.994], ["W", -0.006, 1.583, 10.979], ["W", 2.241, -0.002, 10.985], ["W", 0.006, 7.927, 10.987], ["W", 2.242, 6.344, 10.982], ["W", 2.246, 3.173, 10.987], ["W", 4.485, 1.585, 10.985], ["W", 6.729, 0.005, 10.99], ["W", 4.487, 7.92, 10.987], ["W", -2.235, 6.342, 10.99], ["W", 0.004, 4.759, 10.982], ["W", 3.724, 5.568, 27.949], ["W", 6.089, 3.975, 28.114], ["W", -0.777, 2.344, 27.963], ["W", 1.444, 0.783, 27.913], ["W", -0.764, 8.741, 27.824], ["W", 1.478, 7.087, 27.912], ["W", 1.391, 3.973, 27.871], ["W", 3.68, 2.395, 27.801], ["W", 5.958, 0.801, 27.998], ["W", 3.706, 8.702, 27.937], ["W", -3.008, 7.144, 27.912], ["W", -0.777, 5.568, 27.934], ["W", 3.724, 7.149, 30.178], ["W", 5.964, 5.577, 30.196], ["W", -0.728, 3.97, 30.192], ["W", 1.496, 2.388, 30.147], ["W", 3.7, 0.812, 30.152], ["W", 1.464, 8.719, 30.159], ["W", 1.483, 5.561, 30.162], ["W", 3.71, 3.972, 30.163], ["W", 5.95, 2.373, 30.197], ["W", 8.21, 0.795, 30.182], ["W", -2.988, 8.724, 30.148], ["W", -0.756, 7.147, 30.171], ["W", 3.723, 8.728, 32.399], ["W", -2.997, 7.151, 32.413], ["W", -0.756, 5.562, 32.405], ["W", 1.487, 3.975, 32.403], ["W", 3.719, 2.385, 32.4], ["W", 5.959, 0.8, 32.411], ["W", 1.482, 7.142, 32.404], ["W", 3.721, 5.561, 32.406], ["W", 5.963, 3.974, 32.413], ["W", -0.756, 2.387, 32.402], ["W", 1.483, 0.808, 32.403], ["W", -0.759, 8.729, 32.397], ["N", 1.254, 4.976, 19.319], ["O", 3.171, 7.618, 19.419], ["Ti", 3.97, 8.893, 20.725], ["N", 6.511, 3.736, 24.508], ["Ti", -2.071, 5.156, 23.118], ["Ti", 0.385, 3.088, 17.915], ["Ti", 1.316, 8.723, 25.815], ["N", 1.426, 1.558, 16.955], ["Ti", 6.85, 1.766, 18.374], ["Ti", -2.737, 8.759, 25.542], ["Ti", 6.654, 4.863, 17.898], ["N", 7.573, 0.715, 22.114], ["O", 3.437, 2.049, 20.346], ["Ti", -0.695, 3.841, 25.641], ["Ti", 0.827, 4.285, 22.844], ["O", -0.037, 2.253, 24.435], ["Ti", 4.886, 0.599, 20.46], ["Ti", 0.295, 0.07, 17.752], ["Ti", 2.091, 8.332, 17.848], ["N", 0.867, 5.979, 21.867], ["Ti", 2.701, 1.057, 22.004], ["O", 2.493, 6.443, 17.501], ["O", 0.244, 7.924, 17.505], ["Ti", -0.895, 2.29, 20.787], ["N", -3.353, 8.147, 18.883], ["Ti", 4.073, 0.66, 24.382], ["N", 4.444, 8.746, 24.359], ["Ti", 4.505, 6.757, 17.942], ["Ti", 5.812, 5.465, 25.688], ["Ti", 2.985, 4.51, 17.923], ["O", -1.198, 6.259, 18.916], ["Ti", 0.486, 6.006, 17.795], ["N", 3.706, 2.253, 25.567], ["N", 3.773, 3.105, 16.787], ["Ti", 8.139, 0.758, 25.682], ["Ti", 1.927, 3.392, 20.263], ["O", 1.298, 3.927, 25.814], ["Ti", 3.146, 4.311, 25.53], ["N", 4.889, 4.962, 18.837], ["N", -1.859, 6.712, 21.769], ["O", -1.039, 9.391, 19.148], ["O", 3.15, 4.65, 21.128], ["N", 2.232, 0.763, 23.966], ["Ti", -2.034, 8.196, 20.416], ["O", 0.829, 8.393, 23.83], ["Ti", -0.435, 5.213, 20.472], ["N", 6.093, 2.264, 20.442], ["Ti", -3.461, 7.609, 22.915], ["O", 1.155, 2.408, 21.846], ["Ti", 5.676, 2.539, 25.781], ["O", -0.377, 1.03, 19.357], ["O", -1.217, 3.53, 19.043], ["O", -0.229, 5.317, 24.138], ["O", 5.364, 4.188, 22.154], ["Ti", -0.138, 7.479, 22.428], ["O", 6.118, 0.075, 19.154], ["N", 1.312, 4.422, 16.796], ["O", 4.617, 1.242, 22.531], ["Ti", 4.73, 3.668, 20.255], ["Ti", 3.958, 5.327, 22.843], ["Ti", 2.352, 6.394, 20.698], ["N", 4.665, 4.125, 26.737], ["Ti", -0.59, 6.722, 25.492], ["Ti", -1.745, 7.933, 17.698], ["N", -0.736, 8.717, 25.77], ["Ti", 0.401, 0.83, 23.152], ["O", 2.578, 4.224, 23.636], ["Ti", 1.733, 2.011, 25.511], ["Ti", 2.704, 8.576, 23.219], ["Ti", 6.275, 2.332, 22.761], ["N", 5.888, 1.52, 16.779], ["N", 3.726, 7.191, 22.033], ["Ti", 3.063, 1.594, 18.097], ["O", -1.02, 3.856, 22.005], ["Ti", 3.758, 7.333, 25.654], ["N", -3.239, 9.222, 21.58]]}, "run_times": ["r²SCAN relaxation of a bulk crystal, in our DFT code (1 atoms): 5 s on 8 vCPUs (AMD EPYC).", "r²SCAN relaxation of the bulk crystals on their common plane lattice, in our DFT code (1 atoms): 8 s on 16 vCPUs (AMD EPYC).", "melting and quenching of the film with the learned potentials PET-MAD-XS and PET-MAD (196 atoms): 1,469 s on 16 vCPUs (AMD EPYC).", "r²SCAN relaxation of the stack, in our DFT code, 3 runs (196 atoms): 1,404 to 1,881 s each on 32 vCPUs (AMD EPYC, Intel Xeon).", "r²SCAN single point, in our DFT code, in which at least one calculation stopped for want of memory, 3 runs: 2,099 to 3,435 s each on 32 vCPUs (Intel Xeon).", "r²SCAN single point, in our DFT code, 17 runs (60 to 196 atoms): 42 to 486 s each on one H100.", "r²SCAN relaxation of the stack, in our DFT code (196 atoms): 138 s on one H100.", "search for the weakest rigid cut with the learned potentials PET-MAD-XS and PET-MAD, 3 runs (196 atoms): 148 to 189 s each on 16 vCPUs (AMD EPYC, Intel Xeon).", "r²SCAN single point, in our DFT code, in which at least one calculation stopped for want of memory, 9 runs: 492 to 1,830 s each on 16 vCPUs (AMD EPYC, Intel Xeon, Intel Xeon 6975P-C).", "r²SCAN single point, in our DFT code, 8 runs (80 to 116 atoms): 2,388 to 10,698 s each on 32 vCPUs (AMD EPYC, Intel Xeon).", "r²SCAN relaxation of one of the parted halves, in our DFT code, 3 runs (81 to 85 atoms): 382 to 2,824 s each on 16 vCPUs (AMD EPYC, Intel Xeon).", "PBEsol relaxation of a bulk crystal, in our DFT code (1 atoms): 5 s on 16 vCPUs (AMD EPYC).", "PBEsol single point, in our DFT code, 7 runs (60 to 196 atoms): 26 to 65 s each on one H100.", "RPBE relaxation of a bulk crystal, in our DFT code (1 atoms): 6 s on 16 vCPUs (AMD EPYC).", "RPBE single point, in our DFT code, 7 runs (60 to 196 atoms): 23 to 70 s each on one H100.", "r²SCAN relaxation of one of the parted halves, in our DFT code, 6 runs (111 to 115 atoms): 41 to 136 s each on one H100.", "PBEsol single point, in our DFT code, 2 runs (81 to 115 atoms): 475 to 744 s each on 32 vCPUs (AMD EPYC, Intel Xeon).", "RPBE single point, in our DFT code, 2 runs (81 to 115 atoms): 1,138 to 1,327 s each on 32 vCPUs (AMD EPYC, Intel Xeon).", "PBEsol single point, in our DFT code, in which at least one calculation stopped for want of memory, 2 runs: 235 to 247 s each on 16 vCPUs (AMD EPYC).", "RPBE single point, in our DFT code, in which at least one calculation stopped for want of memory, 2 runs: 160 to 453 s each on 16 vCPUs (Intel Xeon).", "r²SCAN transmission in our DFT code, 4 runs (316 atoms): 224 to 586 s each on one H100.", "PBEsol transmission in our DFT code (316 atoms): 400 s on one H100.", "LDA transmission in our DFT code (316 atoms): 470 s on one H100."]}